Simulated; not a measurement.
{"formula": "Hg2CdSe3", "space_group": "Cc", "property": "relaxed structure and formation energy", "method": {"name": "r²SCAN+rVV10", "program": "dft", "known_error": "On compounds with a large volume per atom in our tests, it missed measured formation enthalpies by 0.06 eV per atom and volumes by 1.7% on average. Its competing phases and elements may have used one too. Put on one zero, their energies agreed within 0.13 meV per atom in nine of ten, but about one magnetic run in fifty ended in another state."}, "notes": ["A learned potential took the relaxation's first steps, and DFT finished it. No distortion of lower symmetry was looked for, except any that an order of spins or orbitals brings, so the crystal may be unstable against one.", "The values with spin–orbit coupling rest on a further run, with no atom moved. All the others leave it out.", "The hull is built from a list of measured and predicted phases of these elements, in the same method. Most of those were relaxed by a learned potential and then loosely by DFT, which in a few left the potential's cell as it was.", "A label such as Hg1 counts that element's sites, in the structure's order.", "The formation energy is relative to solid Hg, hcp Cd and trigonal Se.", "Our list of phases has no other structure of this formula, so none was compared."], "caution": "Some of these results are doubtful; see the notes after them.", "values": {"formation_energy_eV_per_atom": -0.391, "energy_above_hull_meV_per_atom": 20, "cohesive_energy_eV_per_atom": 2.21, "band_gap_eV": 0.0, "states_at_fermi_level_per_eV_per_atom": 0.004, "unenhanced_sommerfeld_coefficient_mJ_per_K2_per_mol_of_atoms": 0.009, "density_g_per_cm3": 7.21, "volume_Å3_per_atom": 28.8, "magnetic_order": "none", "formation_energy_with_spin_orbit_eV_per_atom": -0.399, "band_gap_with_spin_orbit_eV": 0.0, "states_at_fermi_level_with_spin_orbit_per_eV_per_atom": 0.0, "dimensions_of_bonding": 3, "is_polar": true, "nearest_neighbours_Å": {"Cd–Se": 2.64, "Hg–Se": 2.66}, "neighbours": {"Hg1": "4 Se at 2.66 Å [HgSe₄ tetrahedron]", "Hg2": "4 Se at 2.66 Å [HgSe₄ tetrahedron]", "Cd": "4 Se at 2.64 Å [CdSe₄ tetrahedron]", "Se1": "1 Cd at 2.64 Å and 3 Hg at 2.66 Å", "Se2": "2 Cd at 2.64 Å and 2 Hg at 2.66 Å", "Se3": "1 Cd at 2.64 Å and 3 Hg at 2.66 Å"}, "lowest_mixture_of_other_formulas": [{"formula": "HgSe", "space_group": "P3_221", "share_of_atoms": 0.667, "formation_energy_eV_per_atom": -0.254, "structure_is_from": "the Materials Project"}, {"formula": "CdSe", "space_group": "P6_3mc", "share_of_atoms": 0.333, "formation_energy_eV_per_atom": -0.726, "structure_is_from": "the Materials Project"}], "energy_above_that_mixture_meV_per_atom": 20}, "structure": {"cell": {"a": 7.507, "b": 13.003, "c": 7.514, "beta": 109.53}, "sites": [["Hg", "4a", 0.001, 0.0832, 0.0008], ["Hg", "4a", 0, 0.2505, 0.5], ["Cd", "4a", 0.5001, 0.0833, 0.4993], ["Se", "4a", 0.3737, 0.4163, 0.1246], ["Se", "4a", 0.377, 0.082, 0.1266], ["Se", "4a", 0.3762, 0.249, 0.6243]], "relaxed_in": "r²SCAN+rVV10", "before_relaxation": {"source": "a calculated one from the Alexandria database", "space_group": "Cc", "cell": {"a": 7.641, "b": 13.238, "c": 7.646, "beta": 109.52}, "sites": [["Hg", "4a", 0, 0.0828, 0], ["Hg", "4a", 0.0015, 0.251, 0.5019], ["Cd", "4a", 0.4996, 0.0832, 0.5004], ["Se", "4a", 0.3729, 0.416, 0.1243], ["Se", "4a", 0.3766, 0.0818, 0.1278], ["Se", "4a", 0.3773, 0.2492, 0.6256]]}}, "notes_on_the_results": {"notes": ["The states at the Fermi level are averaged over about 0.1 eV. The mesh of k-points doesn't resolve so few, so they and the Sommerfeld coefficient are only rough.", "Through its 4 Se, each Hg shares corners with 7 Hg (Hg–Se–Hg 109°) and 5 Cd. Through its 4 Se, Cd shares corners with 10 Hg and 2 Cd (Cd–Se–Cd 110°).", "The HgSe in the mixture lies 24 meV per atom below its usual form, which is in space group F-43m (COD 9000047).", "The relaxed crystal is itself among the listed phases, one from Alexandria.", "No lower state came from starting with parallel spins.", "Any gap is under 0.05 eV, as the valence and conduction bands touch or nearly do. They are at most 0.01 eV apart.", "With spin–orbit coupling it has no gap, as the valence and conduction bands touch. Without it there is none, as they touch.", "Its bands, in r²SCAN+rVV10, touch or overlap only slightly, and that functional can close a real gap."]}, "run_times": {"relaxation_and_ground_state": ["The learned potential PET-MAD, first guess at the structure, which DFT may not use (12 atoms): 17 s on 4 vCPUs (Intel Xeon).", "r²SCAN+rVV10 single point (12 atoms, 3×3×3 k-mesh, spin-polarised): 8 s on 16 vCPUs (AMD EPYC).", "r²SCAN+rVV10 single point, 4 runs (12 atoms): from 24 s (96 k-points, light settings) to 1.7 min (294 k-points) on 4 vCPUs, summing to 4.3 min.", "r²SCAN+rVV10 relaxation (12 atoms, 96 k-points, 5 steps): 29 s on 16 vCPUs (Intel Xeon).", "r²SCAN+rVV10 single point with band energies (12 atoms, 135 k-points, bands at 211 k-points): 4 s on one H100 GPU.", "r²SCAN+rVV10 single point with band energies (12 atoms, 135 k-points, bands at 5 k-points): 82 s on 4 vCPUs (Intel Xeon Platinum 8375C).", "r²SCAN+rVV10 single point with density of states (12 atoms, 4×4×4 k-mesh, 8×8×8 k-mesh for the density of states): 34 s on 16 vCPUs (AMD EPYC).", "r²SCAN+rVV10+SOC single point with density of states (12 atoms, 4×4×4 k-mesh, 8×8×8 k-mesh for the density of states): 5.2 min on 16 vCPUs (AMD EPYC).", "r²SCAN+rVV10+SOC single point with band energies (12 atoms, 4×4×4 k-mesh, bands at 9 k-points): 31 s on 16 vCPUs (AMD EPYC).", "Together these used 2.3 vCPU-hours and 4 s of an H100."]}}